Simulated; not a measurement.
{"material": "amorphous Ge₃₈Sb₂₂Te₄₀", "nominal_atomic_percent": {"Ge": 38.0, "Sb": 22.0, "Te": 40.0}, "how_its_cells_were_made": "A learned potential (a NEP) cooled 6 melts of about 100 atoms (starting temperature 1200 K) at 0.7 to 2.1 K/ps, under 0.3 GPa, and another, PET-MAD, annealed them. VASP, in r²SCAN+rVV10 without spin, then relaxed each glass's atoms and volume at 0 K. The melts were cooled under a load, which was chosen to bring six trial glasses near their measured densities. So fast a quench leaves more disorder than a real glass has, and the composition may really crystallise or unmix.", "cell": "Number 3 of 6. One cell's values scatter about the glass's.", "atoms_in_the_cell": {"Ge": 38, "Sb": 22, "Te": 40}, "structure": {"method": "A learned potential's quench, last relaxed in r²SCAN+rVV10 by our DFT code.", "cubic_cell_side_angstrom": 14.613, "positions_angstrom": {"Ge": [[0.28, 6.84, 6.88], [3.88, 9.11, 0.97], [12.14, 2.8, 1.96], [5.99, 8.24, 14.46], [1.01, 0.33, 8.9], [12.18, 14.16, 6.41], [9.38, 6.92, 8.26], [7.56, 5.35, 2.18], [11.46, 11.08, 14.44], [5.98, 13.0, 2.9], [6.58, 0.22, 9.52], [9.69, 9.37, 13.65], [8.74, 13.13, 8.91], [12.87, 6.69, 14.49], [6.97, 14.09, 13.86], [5.58, 12.98, 7.21], [1.87, 6.42, 12.32], [7.96, 3.6, 3.86], [6.27, 0.79, 2.74], [7.15, 12.18, 0.83], [11.02, 8.84, 8.5], [5.76, 4.59, 11.35], [4.93, 11.29, 11.93], [6.09, 9.11, 12.09], [10.73, 11.39, 8.53], [1.62, 11.97, 2.31], [9.39, 6.98, 2.01], [13.77, 0.89, 2.2], [10.08, 4.45, 4.89], [1.45, 9.55, 1.61], [14.16, 5.54, 12.69], [6.21, 13.37, 11.64], [6.02, 3.9, 5.37], [3.81, 11.98, 3.47], [14.48, 9.44, 9.79], [14.11, 13.27, 7.82], [7.79, 9.78, 0.59], [13.03, 5.14, 1.86]], "Sb": [[9.62, 0.18, 13.66], [0.75, 5.26, 3.16], [4.33, 4.5, 0.87], [9.17, 2.94, 9.36], [8.85, 9.36, 2.99], [13.04, 5.49, 10.23], [0.32, 8.14, 3.59], [1.14, 11.39, 6.68], [3.61, 0.6, 11.73], [13.93, 9.22, 14.5], [14.3, 14.57, 4.7], [6.72, 5.62, 14.22], [2.36, 3.67, 9.08], [8.59, 9.31, 11.17], [8.96, 14.58, 5.77], [8.87, 1.21, 3.1], [14.29, 11.8, 4.17], [12.87, 1.68, 11.69], [14.24, 4.47, 5.76], [5.02, 7.12, 7.95], [10.2, 6.76, 14.07], [1.72, 13.93, 0.39]], "Te": [[4.74, 9.51, 3.51], [5.34, 10.52, 8.32], [2.21, 3.51, 6.22], [3.21, 13.22, 5.77], [7.29, 12.25, 5.08], [7.31, 2.16, 11.42], [13.08, 11.93, 9.93], [11.28, 11.65, 5.97], [7.31, 1.86, 7.0], [4.11, 11.58, 14.41], [2.24, 8.05, 5.62], [8.72, 12.26, 11.55], [11.55, 10.03, 2.32], [2.34, 6.4, 0.36], [1.19, 9.12, 12.35], [1.38, 6.46, 9.22], [1.66, 1.69, 1.99], [3.21, 11.35, 9.91], [11.41, 6.41, 3.63], [5.29, 4.36, 8.64], [13.11, 8.83, 6.83], [10.02, 2.79, 0.39], [3.92, 0.86, 8.92], [4.55, 2.0, 4.23], [10.59, 0.45, 9.26], [4.59, 7.47, 10.77], [11.63, 2.39, 4.56], [5.18, 6.06, 3.19], [13.47, 13.89, 0.18], [8.49, 6.21, 10.59], [7.52, 7.62, 6.6], [10.89, 4.94, 7.33], [12.19, 8.29, 10.82], [5.35, 1.22, 0.31], [9.82, 12.99, 1.24], [14.01, 2.59, 9.2], [3.36, 3.44, 12.27], [1.0, 14.07, 11.41], [10.97, 3.84, 11.57], [14.4, 3.1, 13.6]]}}, "density": {"method": "The volume that VASP's r²SCAN+rVV10 gave after the learned potential's quench.", "known_error": "It was about 4% under the measured density in 32 chalcogenide glasses and films.", "g_per_cm3": 5.61}, "thermal_conductivity": {"method": "Calculated by the harmonic theory of Allen and Feldman, in r²SCAN+rVV10 without spin, by our plane-wave PAW DFT code. That relaxed the cell's atoms again at its volume, to 0.003 eV/Å, and found its force constants by perturbation theory, at 300 eV and Γ. They were interpolated to 4×4×4 wavevectors. The long-ranged forces of the Born charges are left out in this cell, where the filled and empty levels at that k-point, which may be a defect's, lie within 0.5 eV, and the levels there are smeared by 0.05 eV. A mode's diffusivity sums its couplings to the others by the heat flux, and we gave that sum's delta function a Gaussian's standard deviation of 0.33 meV, which is four spacings of the lower half of the modes. The modes have Bose–Einstein statistics, and the structure is frozen at every temperature. Anharmonicity, the long free paths of sound waves, any electrons' heat and a film's interfaces are left out.", "known_error": "It usually reads low, and it failed its check on changes. For about 35 chalcogenide glasses and films at room temperature, it gave a median of about 0.75 of the measured value, and 0.6 to 1.15 for eight in ten. Most bulk selenides read about 0.7, as did Ge₂Sb₂Te₅, the best-measured film, while one laboratory's films and two Te-rich glasses mostly read high. It followed the changes among bulk Ge–Ga–Se glasses, but among like tellurides it did worse than assuming none. Other temperatures are unchecked, and many such glasses soften or crystallise below 600 K.", "at_300_k_w_per_m_k": 0.16, "along_x_y_and_z_at_300_k_w_per_m_k": [0.16, 0.168, 0.154], "by_temperature_w_per_m_k": {"100 K": 0.149, "150 K": 0.156, "200 K": 0.158, "250 K": 0.16, "300 K": 0.16, "400 K": 0.161, "500 K": 0.161, "600 K": 0.162}}, "notes_on_the_results": {"remarks": ["1 of the 6 melts showed Bragg peaks at first, and ended amorphous only when cooled again, faster."]}, "run_times": ["r²SCAN+rVV10 relaxation, perturbation theory and Allen–Feldman sums in our DFT code (100 atoms): 1,042 s on 16 vCPUs (AMD EPYC)."]}